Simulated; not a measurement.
{"series": "the step X–H + H₂O → X–OH + H₂ (X is the site's own atom), at the dangling bonds in a stack of SiO₂ on strained Si₀.₅Ge₀.₅(001)", "what_changes": "the site", "about": "These values are gathered from the members' own records, and the series may have further members that aren't given here. A pair of members is compared in the methods that have both. The methods disagree on it if two put it in opposite orders, each by more than any stated margin, and it's otherwise too close to tell if one is within that margin. Signs are counted likewise. A percentage is null where the mean size is within the margin. Agreement between methods doesn't show that they're right.", "quantities": [{"quantity": "the barrier from the start, in eV", "methods_and_checks": ["Plane-wave PAW DFT, with waves that fade out about a cutoff of 510 eV and end at 561, the one k-point (¼, ¼, ¼) and 0.01 eV of Gaussian smearing. A learned potential proposed each route, and r²SCAN and HSE06 each relaxed its ends and its elastic band, unless a member's note says otherwise. The other hybrids are single points on HSE06's path, and the other functionals on r²SCAN's. Each member has its own lowest route, so the partner atoms can differ, as well as what the series changes. A route has a start and an end. Each is this route's own local minimum, with the reactants or the products side by side, and their lowest form can lie well under it. Against 10 measured activation energies of H₂'s reaction with dangling bonds and of the H's loss, with zero-point terms, HSE06 was 0.35 eV off on average (16% of their size). That missed our marks, but beat predicting no change between like cases. The others' mean misses were: HISS 0.36 eV (17%), r²SCAN 0.39 eV (18%). At the Si and Ge of a channel, its barriers counted from H₂ in the gas were on average 0.33 eV too low (21%), and its energies to free an H atom 0.48 eV too high (18%). Some of the measured barriers count from H₂ dissolved in the oxide, which could move that first error by 0.1 eV (6%) either way. Those are all in Si, SiGe, SiC or SiO₂, and no other material's, passivant's or step's energy was checked. On SiO₂ on strained Si₀.₅Ge₀.₅(001): The disorder of so small a cell leaves a built-in field of about 0.5 V/nm in the film, in HSE06, which shifts its levels with depth."], "members": [{"member": "a dangling bond on Si, backed by one Ge, one O and one Si, at H111, 0.7 Å into the Si₀.₅Ge₀.₅ from interface 2, strained Si₀.₅Ge₀.₅(001) under SiO₂", "note": "In HSE06 the step between the relaxed ends differs from its name, as Si112–O210 also breaks. In HSE06 and r²SCAN the program warned that an end may lie above its minimum, which would make the barrier from it too low. The two paths differ in whether Si112–O210 changes, so some of the functionals' spread may come from that.", "HSE06": 1.63, "HISS": 1.76, "r²SCAN": 1.52, "r²SCAN+rVV10": 1.5, "RPBE": 1.55}, {"member": "a dangling bond on Si, backed by three O, at H113, 3.6 Å into the amorphous SiO₂ from interface 2, strained Si₀.₅Ge₀.₅(001) under SiO₂", "note": "In HSE06 and r²SCAN the program warned that an end may lie above its minimum, which would make the barrier from it too low. In r²SCAN another route's end, with the products placed otherwise, lies 0.13 eV under this one's, so the barrier from there is that much higher.", "HSE06": 1.55, "HISS": 1.7, "r²SCAN": 1.51, "r²SCAN+rVV10": 1.5, "RPBE": 1.4}, {"member": "a dangling bond on Si, backed by two Si and one Ge (a centre of the Pb family), at H106, 0.9 Å into the Si₀.₅Ge₀.₅ from interface 1, strained Si₀.₅Ge₀.₅(001) under SiO₂", "note": "In r²SCAN another route's start, with the reactants placed otherwise, lies 0.26 eV under this one's, so the barrier from there is that much higher.", "HSE06": 1.41, "HISS": 1.59, "r²SCAN": 1.38, "r²SCAN+rVV10": 1.38, "RPBE": 1.24}, {"member": "a dangling bond on Si, backed by two Si and one Ge, at H110, 0.8 Å into the Si₀.₅Ge₀.₅ from interface 2, strained Si₀.₅Ge₀.₅(001) under SiO₂", "HSE06": 1.25, "HISS": 1.44, "r²SCAN": 1.21, "r²SCAN+rVV10": 1.2, "RPBE": 1.11}], "agreement": {"margin": 0.05, "all methods": {"on_each_member's_sign": {"agree": 4, "disagree": 0}, "on_each_pair's_order": {"agree": 5, "disagree": 0, "too_close_to_tell": 1}}, "HISS against HSE06": {"on_each_member's_sign": {"agree": 4, "disagree": 0}, "on_each_pair's_order": {"agree": 6, "disagree": 0}, "mean_difference": 0.163, "mean_absolute_difference_as_percent_of_the_mean_size": 11.1, "mean_absolute_difference_in_changes_between_members_as_percent_of_their_mean_size": 16.4}, "r²SCAN against HSE06": {"on_each_member's_sign": {"agree": 4, "disagree": 0}, "on_each_pair's_order": {"agree": 5, "disagree": 0, "too_close_to_tell": 1}, "mean_difference": -0.055, "mean_absolute_difference_as_percent_of_the_mean_size": 3.8, "mean_absolute_difference_in_changes_between_members_as_percent_of_their_mean_size": 18.7}, "r²SCAN+rVV10 against HSE06": {"on_each_member's_sign": {"agree": 4, "disagree": 0}, "on_each_pair's_order": {"agree": 5, "disagree": 0, "too_close_to_tell": 1}, "mean_difference": -0.065, "mean_absolute_difference_as_percent_of_the_mean_size": 4.5, "mean_absolute_difference_in_changes_between_members_as_percent_of_their_mean_size": 23.4}, "RPBE against HSE06": {"on_each_member's_sign": {"agree": 4, "disagree": 0}, "on_each_pair's_order": {"agree": 6, "disagree": 0}, "mean_difference": -0.135, "mean_absolute_difference_as_percent_of_the_mean_size": 9.2, "mean_absolute_difference_in_changes_between_members_as_percent_of_their_mean_size": 21.9}}}, {"quantity": "the reverse barrier, in eV", "methods_and_checks": ["Plane-wave PAW DFT, with waves that fade out about a cutoff of 510 eV and end at 561, the one k-point (¼, ¼, ¼) and 0.01 eV of Gaussian smearing. A learned potential proposed each route, and r²SCAN and HSE06 each relaxed its ends and its elastic band, unless a member's note says otherwise. The other hybrids are single points on HSE06's path, and the other functionals on r²SCAN's. Each member has its own lowest route, so the partner atoms can differ, as well as what the series changes. A route has a start and an end. Each is this route's own local minimum, with the reactants or the products side by side, and their lowest form can lie well under it. Against 10 measured activation energies of H₂'s reaction with dangling bonds and of the H's loss, with zero-point terms, HSE06 was 0.35 eV off on average (16% of their size). That missed our marks, but beat predicting no change between like cases. The others' mean misses were: HISS 0.36 eV (17%), r²SCAN 0.39 eV (18%). At the Si and Ge of a channel, its barriers counted from H₂ in the gas were on average 0.33 eV too low (21%), and its energies to free an H atom 0.48 eV too high (18%). Some of the measured barriers count from H₂ dissolved in the oxide, which could move that first error by 0.1 eV (6%) either way. Those are all in Si, SiGe, SiC or SiO₂, and no other material's, passivant's or step's energy was checked. On SiO₂ on strained Si₀.₅Ge₀.₅(001): The disorder of so small a cell leaves a built-in field of about 0.5 V/nm in the film, in HSE06, which shifts its levels with depth."], "members": [{"member": "a dangling bond on Si, backed by one Ge, one O and one Si, at H111, 0.7 Å into the Si₀.₅Ge₀.₅ from interface 2, strained Si₀.₅Ge₀.₅(001) under SiO₂", "note": "In HSE06 the step between the relaxed ends differs from its name, as Si112–O210 also breaks. In HSE06 and r²SCAN the program warned that an end may lie above its minimum, which would make the barrier from it too low. The two paths differ in whether Si112–O210 changes, so some of the functionals' spread may come from that.", "HSE06": 1.48, "HISS": 1.64, "r²SCAN": 1.44, "r²SCAN+rVV10": 1.43, "RPBE": 1.37}, {"member": "a dangling bond on Si, backed by three O, at H113, 3.6 Å into the amorphous SiO₂ from interface 2, strained Si₀.₅Ge₀.₅(001) under SiO₂", "note": "In HSE06 and r²SCAN the program warned that an end may lie above its minimum, which would make the barrier from it too low. In r²SCAN another route's end, with the products placed otherwise, lies 0.13 eV under this one's, so the barrier from there is that much higher.", "HSE06": 1.93, "HISS": 2.11, "r²SCAN": 2.0, "r²SCAN+rVV10": 2.0, "RPBE": 1.81}, {"member": "a dangling bond on Si, backed by two Si and one Ge (a centre of the Pb family), at H106, 0.9 Å into the Si₀.₅Ge₀.₅ from interface 1, strained Si₀.₅Ge₀.₅(001) under SiO₂", "note": "In r²SCAN another route's start, with the reactants placed otherwise, lies 0.26 eV under this one's, so the barrier from there is that much higher.", "HSE06": 1.82, "HISS": 2.02, "r²SCAN": 1.85, "r²SCAN+rVV10": 1.83, "RPBE": 1.74}, {"member": "a dangling bond on Si, backed by two Si and one Ge, at H110, 0.8 Å into the Si₀.₅Ge₀.₅ from interface 2, strained Si₀.₅Ge₀.₅(001) under SiO₂", "HSE06": 1.38, "HISS": 1.54, "r²SCAN": 1.38, "r²SCAN+rVV10": 1.38, "RPBE": 1.31}], "agreement": {"margin": 0.05, "all methods": {"on_each_member's_sign": {"agree": 4, "disagree": 0}, "on_each_pair's_order": {"agree": 5, "disagree": 0, "too_close_to_tell": 1}}, "HISS against HSE06": {"on_each_member's_sign": {"agree": 4, "disagree": 0}, "on_each_pair's_order": {"agree": 6, "disagree": 0}, "mean_difference": 0.175, "mean_absolute_difference_as_percent_of_the_mean_size": 10.6, "mean_absolute_difference_in_changes_between_members_as_percent_of_their_mean_size": 7.0}, "r²SCAN against HSE06": {"on_each_member's_sign": {"agree": 4, "disagree": 0}, "on_each_pair's_order": {"agree": 6, "disagree": 0}, "mean_difference": 0.015, "mean_absolute_difference_as_percent_of_the_mean_size": 2.1, "mean_absolute_difference_in_changes_between_members_as_percent_of_their_mean_size": 18.1}, "r²SCAN+rVV10 against HSE06": {"on_each_member's_sign": {"agree": 4, "disagree": 0}, "on_each_pair's_order": {"agree": 5, "disagree": 0, "too_close_to_tell": 1}, "mean_difference": 0.0075, "mean_absolute_difference_as_percent_of_the_mean_size": 2.0, "mean_absolute_difference_in_changes_between_members_as_percent_of_their_mean_size": 18.6}, "RPBE against HSE06": {"on_each_member's_sign": {"agree": 4, "disagree": 0}, "on_each_pair's_order": {"agree": 6, "disagree": 0}, "mean_difference": -0.095, "mean_absolute_difference_as_percent_of_the_mean_size": 5.7, "mean_absolute_difference_in_changes_between_members_as_percent_of_their_mean_size": 9.0}}}, {"quantity": "the reaction energy, in eV", "methods_and_checks": ["Plane-wave PAW DFT, with waves that fade out about a cutoff of 510 eV and end at 561, the one k-point (¼, ¼, ¼) and 0.01 eV of Gaussian smearing. A learned potential proposed each route, and r²SCAN and HSE06 each relaxed its ends and its elastic band, unless a member's note says otherwise. The other hybrids are single points on HSE06's path, and the other functionals on r²SCAN's. Each member has its own lowest route, so the partner atoms can differ, as well as what the series changes. A route has a start and an end. Each is this route's own local minimum, with the reactants or the products side by side, and their lowest form can lie well under it. Against 10 measured activation energies of H₂'s reaction with dangling bonds and of the H's loss, with zero-point terms, HSE06 was 0.35 eV off on average (16% of their size). That missed our marks, but beat predicting no change between like cases. The others' mean misses were: HISS 0.36 eV (17%), r²SCAN 0.39 eV (18%). At the Si and Ge of a channel, its barriers counted from H₂ in the gas were on average 0.33 eV too low (21%), and its energies to free an H atom 0.48 eV too high (18%). Some of the measured barriers count from H₂ dissolved in the oxide, which could move that first error by 0.1 eV (6%) either way. Those are all in Si, SiGe, SiC or SiO₂, and no other material's, passivant's or step's energy was checked. On SiO₂ on strained Si₀.₅Ge₀.₅(001): The disorder of so small a cell leaves a built-in field of about 0.5 V/nm in the film, in HSE06, which shifts its levels with depth."], "members": [{"member": "a dangling bond on Si, backed by one Ge, one O and one Si, at H111, 0.7 Å into the Si₀.₅Ge₀.₅ from interface 2, strained Si₀.₅Ge₀.₅(001) under SiO₂", "note": "In HSE06 the step between the relaxed ends differs from its name, as Si112–O210 also breaks. In HSE06 and r²SCAN the program warned that an end may lie above its minimum, which would make the barrier from it too low. The two paths differ in whether Si112–O210 changes, so some of the functionals' spread may come from that.", "HSE06": 0.16, "HISS": 0.12, "r²SCAN": 0.08, "r²SCAN+rVV10": 0.07, "RPBE": 0.19}, {"member": "a dangling bond on Si, backed by three O, at H113, 3.6 Å into the amorphous SiO₂ from interface 2, strained Si₀.₅Ge₀.₅(001) under SiO₂", "note": "In HSE06 and r²SCAN the program warned that an end may lie above its minimum, which would make the barrier from it too low. In r²SCAN another route's end, with the products placed otherwise, lies 0.13 eV under this one's, so the barrier from there is that much higher.", "HSE06": -0.38, "HISS": -0.42, "r²SCAN": -0.49, "r²SCAN+rVV10": -0.5, "RPBE": -0.41}, {"member": "a dangling bond on Si, backed by two Si and one Ge (a centre of the Pb family), at H106, 0.9 Å into the Si₀.₅Ge₀.₅ from interface 1, strained Si₀.₅Ge₀.₅(001) under SiO₂", "note": "In r²SCAN another route's start, with the reactants placed otherwise, lies 0.26 eV under this one's, so the barrier from there is that much higher.", "HSE06": -0.41, "HISS": -0.43, "r²SCAN": -0.47, "r²SCAN+rVV10": -0.46, "RPBE": -0.5}, {"member": "a dangling bond on Si, backed by two Si and one Ge, at H110, 0.8 Å into the Si₀.₅Ge₀.₅ from interface 2, strained Si₀.₅Ge₀.₅(001) under SiO₂", "HSE06": -0.13, "HISS": -0.1, "r²SCAN": -0.17, "r²SCAN+rVV10": -0.18, "RPBE": -0.21}], "agreement": {"margin": 0.05, "all methods": {"on_each_member's_sign": {"agree": 4, "disagree": 0}, "on_each_pair's_order": {"agree": 5, "disagree": 0, "too_close_to_tell": 1}}, "HISS against HSE06": {"on_each_member's_sign": {"agree": 4, "disagree": 0}, "on_each_pair's_order": {"agree": 5, "disagree": 0, "too_close_to_tell": 1}, "mean_difference": -0.0175, "mean_absolute_difference_as_percent_of_the_mean_size": 12.0, "mean_absolute_difference_in_changes_between_members_as_percent_of_their_mean_size": 11.7}, "r²SCAN against HSE06": {"on_each_member's_sign": {"agree": 4, "disagree": 0}, "on_each_pair's_order": {"agree": 5, "disagree": 0, "too_close_to_tell": 1}, "mean_difference": -0.0725, "mean_absolute_difference_as_percent_of_the_mean_size": 26.9, "mean_absolute_difference_in_changes_between_members_as_percent_of_their_mean_size": 11.7}, "r²SCAN+rVV10 against HSE06": {"on_each_member's_sign": {"agree": 4, "disagree": 0}, "on_each_pair's_order": {"agree": 5, "disagree": 0, "too_close_to_tell": 1}, "mean_difference": -0.0775, "mean_absolute_difference_as_percent_of_the_mean_size": 28.7, "mean_absolute_difference_in_changes_between_members_as_percent_of_their_mean_size": 12.8}, "RPBE against HSE06": {"on_each_member's_sign": {"agree": 4, "disagree": 0}, "on_each_pair's_order": {"agree": 5, "disagree": 0, "too_close_to_tell": 1}, "mean_difference": -0.0425, "mean_absolute_difference_as_percent_of_the_mean_size": 21.3, "mean_absolute_difference_in_changes_between_members_as_percent_of_their_mean_size": 20.9}}}, {"quantity": "the top's height over the separated reactants, with the site neutral, any molecule in the gas and any carrier at the band edge of Si₀.₅Ge₀.₅, in eV", "methods_and_checks": ["Plane-wave PAW DFT, with waves that fade out about a cutoff of 510 eV and end at 561, the one k-point (¼, ¼, ¼) and 0.01 eV of Gaussian smearing. A learned potential proposed each route, and r²SCAN and HSE06 each relaxed its ends and its elastic band, unless a member's note says otherwise. The other hybrids are single points on HSE06's path, and the other functionals on r²SCAN's. Each member has its own lowest route, so the partner atoms can differ, as well as what the series changes. A route has a start and an end. Each is this route's own local minimum, with the reactants or the products side by side, and their lowest form can lie well under it. Against 10 measured activation energies of H₂'s reaction with dangling bonds and of the H's loss, with zero-point terms, HSE06 was 0.35 eV off on average (16% of their size). That missed our marks, but beat predicting no change between like cases. The others' mean misses were: HISS 0.36 eV (17%), r²SCAN 0.39 eV (18%). At the Si and Ge of a channel, its barriers counted from H₂ in the gas were on average 0.33 eV too low (21%), and its energies to free an H atom 0.48 eV too high (18%). Some of the measured barriers count from H₂ dissolved in the oxide, which could move that first error by 0.1 eV (6%) either way. Those are all in Si, SiGe, SiC or SiO₂, and no other material's, passivant's or step's energy was checked. On SiO₂ on strained Si₀.₅Ge₀.₅(001): The disorder of so small a cell leaves a built-in field of about 0.5 V/nm in the film, in HSE06, which shifts its levels with depth."], "members": [{"member": "a dangling bond on Si, backed by one Ge, one O and one Si, at H111, 0.7 Å into the Si₀.₅Ge₀.₅ from interface 2, strained Si₀.₅Ge₀.₅(001) under SiO₂", "note": "In HSE06 the step between the relaxed ends differs from its name, as Si112–O210 also breaks. In HSE06 and r²SCAN the program warned that an end may lie above its minimum, which would make the barrier from it too low. The two paths differ in whether Si112–O210 changes, so some of the functionals' spread may come from that.", "HSE06": 2.04, "HISS": 2.15, "r²SCAN": 1.68, "r²SCAN+rVV10": 1.45, "RPBE": 2.34}, {"member": "a dangling bond on Si, backed by three O, at H113, 3.6 Å into the amorphous SiO₂ from interface 2, strained Si₀.₅Ge₀.₅(001) under SiO₂", "note": "In HSE06 and r²SCAN the program warned that an end may lie above its minimum, which would make the barrier from it too low. In r²SCAN another route's end, with the products placed otherwise, lies 0.13 eV under this one's, so the barrier from there is that much higher.", "HSE06": 1.43, "HISS": 1.52, "r²SCAN": 1.22, "r²SCAN+rVV10": 1.03, "RPBE": 1.67}, {"member": "a dangling bond on Si, backed by two Si and one Ge (a centre of the Pb family), at H106, 0.9 Å into the Si₀.₅Ge₀.₅ from interface 1, strained Si₀.₅Ge₀.₅(001) under SiO₂", "note": "In r²SCAN another route's start, with the reactants placed otherwise, lies 0.26 eV under this one's, so the barrier from there is that much higher.", "HSE06": 1.64, "HISS": 1.75, "r²SCAN": 1.36, "r²SCAN+rVV10": 1.15, "RPBE": 1.9}, {"member": "a dangling bond on Si, backed by two Si and one Ge, at H110, 0.8 Å into the Si₀.₅Ge₀.₅ from interface 2, strained Si₀.₅Ge₀.₅(001) under SiO₂", "HSE06": 1.73, "HISS": 1.82, "r²SCAN": 1.45, "r²SCAN+rVV10": 1.23, "RPBE": 2.06}], "agreement": {"margin": 0.05, "all methods": {"on_each_member's_sign": {"agree": 4, "disagree": 0}, "on_each_pair's_order": {"agree": 6, "disagree": 0}}, "HISS against HSE06": {"on_each_member's_sign": {"agree": 4, "disagree": 0}, "on_each_pair's_order": {"agree": 6, "disagree": 0}, "mean_difference": 0.1, "mean_absolute_difference_as_percent_of_the_mean_size": 5.8, "mean_absolute_difference_in_changes_between_members_as_percent_of_their_mean_size": 4.2}, "r²SCAN against HSE06": {"on_each_member's_sign": {"agree": 4, "disagree": 0}, "on_each_pair's_order": {"agree": 6, "disagree": 0}, "mean_difference": -0.282, "mean_absolute_difference_as_percent_of_the_mean_size": 16.5, "mean_absolute_difference_in_changes_between_members_as_percent_of_their_mean_size": 23.4}, "r²SCAN+rVV10 against HSE06": {"on_each_member's_sign": {"agree": 4, "disagree": 0}, "on_each_pair's_order": {"agree": 6, "disagree": 0}, "mean_difference": -0.495, "mean_absolute_difference_as_percent_of_the_mean_size": 28.9, "mean_absolute_difference_in_changes_between_members_as_percent_of_their_mean_size": 30.2}, "RPBE against HSE06": {"on_each_member's_sign": {"agree": 4, "disagree": 0}, "on_each_pair's_order": {"agree": 6, "disagree": 0}, "mean_difference": 0.282, "mean_absolute_difference_as_percent_of_the_mean_size": 16.5, "mean_absolute_difference_in_changes_between_members_as_percent_of_their_mean_size": 16.1}}}]}